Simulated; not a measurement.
{"formula": "Pd8SnSb2", "space_group": "C2/m", "property": "orbital make-up of the electronic states", "method": {"name": "r²SCAN, with Löwdin's projections of the states", "program": "our DFT code", "known_error": "In our tests on 61 crystals, our DFT code and VASP agreed within 0.05 eV on a centre and 1 point on a share nine times in ten, but another choice of orbitals often changes a share by 10 to 60% of itself, and typically moves a centre by 0.1 eV, or by 0.3 for an early metal's d and 0.7 for a metal's p."}, "notes": ["Our DFT code projects the states on free atoms' orbitals, made orthogonal by Löwdin's method, and our own script averages over energy, so counts and shares are approximate.", "A shell's centre is the mean energy of the middle 80% of its filled states, over all its element's atoms, and its marks are the means around their 10% and 90% points. Its count includes its share of the bonds, so a formally empty shell has one too.", "Energies are from the Fermi level, and states are counted down to −12 eV, or −17 for Sn 5s, Sn 5p, Sb 5s and Sb 5p. A shell may have gaps between its marks, so its centre is a mean and needn't be a level. Weight in a distant band can pull a mark far out, and the centre too.", "Densities of states are of both spins, and are converged to about 5%, except beside narrow peaks and in dips. Those at the Fermi level are averaged over about 0.1 eV, so beside a steep edge they take in its tail.", "The rest of the states lies in shells that aren't named, such as most elements' outer s, or in no orbital, as between the atoms. Most metals' empty p shells aren't projected on, so their neighbours' counts and shares take in part of that weight.", "These states are calculated without spin–orbit coupling, which would split Sb 5p and Sn 5p."], "structure": {"cell": {"a": 14.786, "b": 4.154, "c": 6.422, "beta": 110.57}, "sites": [["Pd", "4i", 0.0892, 0, 0.453], ["Pd", "4i", 0.1724, 0, 0.9316], ["Pd", "4i", 0.3341, 0, 0.7612], ["Pd", "4i", 0.4688, 0, 0.2424], ["Sn", "2a", 0, 0, 0], ["Sb", "4i", 0.3073, 0, 0.3291]], "relaxed_in": "r²SCAN", "starting_structure": "a calculated one from the Alexandria database"}, "values": {"filled_shells": {"Pd 4d": {"electrons_per_atom": 9.4, "centre_eV": -2.94, "lower_mark_eV": -4.9, "upper_mark_eV": -1.3}, "Sn 5s": {"electrons_per_atom": 1.3, "centre_eV": -8.21, "lower_mark_eV": -9.1, "upper_mark_eV": -2.3}, "Sn 5p": {"electrons_per_atom": 2.6, "centre_eV": -3.89, "lower_mark_eV": -5.8, "upper_mark_eV": -0.8}, "Sb 5s": {"electrons_per_atom": 1.6, "centre_eV": -10.23, "lower_mark_eV": -11.5, "upper_mark_eV": -2.8}, "Sb 5p": {"electrons_per_atom": 3.2, "centre_eV": -4.47, "lower_mark_eV": -6.2, "upper_mark_eV": -0.8}}, "states_at_the_fermi_level_per_eV_per_atom": 0.37, "mean_states_per_eV_per_atom_in_ranges_from_the_fermi_level": {"−1.5 to 0 eV": 0.79, "−0.3 to 0 eV": 0.38, "0 to 0.3 eV": 0.37, "0 to 1.5 eV": 0.34}, "shares_at_the_fermi_level_percent": {"Pd 4d": 50, "Sb 5p": 23, "Sn 5p": 8, "Sb 5s": 3, "Sn 5s": 2, "the rest": 13}, "states_at_the_fermi_level_per_eV_per_atom_of_its_element": {"Pd 4d": 0.26, "Sn 5s": 0.091, "Sn 5p": 0.34, "Sb 5s": 0.061, "Sb 5p": 0.48}}, "ground_state": {"method": "r²SCAN", "program": "our DFT code", "energy_above_hull_meV_per_atom": 30, "magnetic_order": "none"}, "notes_on_the_results": {"notes": ["Within 1.5 eV of the Fermi level the density of states, per eV and atom and averaged over about 0.1 eV, is highest (1.74) at the lower end of that range. Within 1.5 eV of the Fermi level it is lowest (0.24) at +0.55 eV."]}, "run_times": {"this_property": ["Our DFT code, r²SCAN single point with density of states (11 atoms, 486 k-points, 3,179-point k-mesh for the density of states): 2.1 min on 16 vCPUs (Intel Xeon)."]}}